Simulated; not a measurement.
{"series": "β-Hydride elimination from X in SiMe3X, in the gas", "what_changes": "the ligand X", "about": "These values are gathered from the members' own records, and the series may have further members that aren't given here. A pair of members is compared in the methods that have both. The methods disagree on it if two put it in opposite orders, each by more than any stated margin, and it's otherwise too close to tell if one is within that margin. Signs are counted likewise. A percentage is null where the mean size is within the margin. Agreement between methods doesn't show that they're right.", "quantities": [{"quantity": "the reaction's enthalpy at 298 K, in kJ/mol", "methods_and_checks": ["Single points, in Gaussian bases, on PBE0-D3(BJ) structures, with shared vibrational and spin–orbit terms. CCSD(T) is in a triple-zeta basis, with MP2's correction to quadruple zeta. A member may never have been made. The check that follows covers only the members that are marked as within it. On 16 measured enthalpies of reductive elimination (of H2, CH4, SiH4 or a halogen, mostly from groups 13 and 14), ωB97M-V is off by a mean of 11 kJ/mol (3.7%), and passes the marks that were set beforehand."], "members": [{"member": "SiMe3Et (X = Et)", "ωB97M-V": 129.5, "PBE0-D3(BJ)": 142.0, "r²SCAN-D4": 133.3, "ωB97M(2)": 128.9, "CCSD(T)": 123.8}, {"member": "SiMe3(nPr) (X = nPr, propyl)", "ωB97M-V": 118.4, "PBE0-D3(BJ)": 128.2, "r²SCAN-D4": 119.2, "ωB97M(2)": 118.3, "CCSD(T)": 114.5}, {"member": "SiMe3(iPr) (X = iPr, isopropyl)", "ωB97M-V": 115.1, "PBE0-D3(BJ)": 124.3, "r²SCAN-D4": 114.9, "ωB97M(2)": 114.7, "CCSD(T)": 111.2}, {"member": "SiMe3(nBu) (X = nBu, butyl)", "ωB97M-V": 120.9, "PBE0-D3(BJ)": 130.6, "r²SCAN-D4": 121.6, "ωB97M(2)": 120.9, "CCSD(T)": 117.1}, {"member": "SiMe3(iBu) (X = iBu, isobutyl)", "ωB97M-V": 107.2, "PBE0-D3(BJ)": 114.1, "r²SCAN-D4": 104.9, "ωB97M(2)": 106.7, "CCSD(T)": 104.1}, {"member": "SiMe3(tBu) (X = tBu, tert-butyl)", "ωB97M-V": 105.6, "PBE0-D3(BJ)": 111.3, "r²SCAN-D4": 101.7, "ωB97M(2)": 105.2, "CCSD(T)": 102.8}, {"member": "SiMe3(vinyl) (X = vinyl, vinyl)", "ωB97M-V": 181.7, "PBE0-D3(BJ)": 200.8, "r²SCAN-D4": 191.9, "ωB97M(2)": 176.7, "CCSD(T)": 175.0}, {"member": "SiMe3(NHMe) (X = NHMe, methylamido)", "ωB97M-V": 164.3, "PBE0-D3(BJ)": 173.2, "r²SCAN-D4": 167.7, "ωB97M(2)": 162.7, "CCSD(T)": 158.5}, {"member": "SiMe3(NHEt) (X = NHEt, ethylamido)", "ωB97M-V": 145.6, "PBE0-D3(BJ)": 151.9, "r²SCAN-D4": 145.2, "ωB97M(2)": 144.4, "CCSD(T)": 142.5}, {"member": "SiMe3(NHiPr) (X = NHiPr, isopropylamido)", "ωB97M-V": 136.6, "PBE0-D3(BJ)": 140.4, "r²SCAN-D4": 133.6, "ωB97M(2)": 135.9, "CCSD(T)": 134.9}, {"member": "SiMe3(NMe2) (X = NMe2, dimethylamido)", "ωB97M-V": 149.8, "PBE0-D3(BJ)": 156.1, "r²SCAN-D4": 149.1, "ωB97M(2)": 148.1, "CCSD(T)": 144.8}, {"member": "SiMe3(NEtMe) (X = NEtMe, ethylmethylamido)", "ωB97M-V": 129.5, "PBE0-D3(BJ)": 133.1, "r²SCAN-D4": 124.8, "ωB97M(2)": 127.6, "CCSD(T)": 126.6}, {"member": "SiMe3(NEt2) (X = NEt2, diethylamido)", "ωB97M-V": 129.5, "PBE0-D3(BJ)": 132.6, "r²SCAN-D4": 124.1, "ωB97M(2)": 126.8, "CCSD(T)": 126.2}, {"member": "SiMe3(NiPr2) (X = NiPr2, diisopropylamido)", "ωB97M-V": 115.9, "PBE0-D3(BJ)": 116.2, "r²SCAN-D4": 106.2, "ωB97M(2)": 112.2, "CCSD(T)": 112.7}, {"member": "SiMe3(OMe) (X = OMe, methoxo)", "ωB97M-V": 191.9, "PBE0-D3(BJ)": 195.4, "r²SCAN-D4": 196.1, "ωB97M(2)": 188.4, "CCSD(T)": 188.8}, {"member": "SiMe3(OEt) (X = OEt, ethoxo)", "ωB97M-V": 168.2, "PBE0-D3(BJ)": 168.8, "r²SCAN-D4": 168.1, "ωB97M(2)": 166.1, "CCSD(T)": 168.6}, {"member": "SiMe3(OiPr) (X = OiPr, isopropoxo)", "ωB97M-V": 155.0, "PBE0-D3(BJ)": 153.4, "r²SCAN-D4": 152.2, "ωB97M(2)": 153.6, "CCSD(T)": 157.5}, {"member": "SiMe3(O2CH) (X = O2CH, formato)", "ωB97M-V": 87.9, "PBE0-D3(BJ)": 83.3, "r²SCAN-D4": 79.5, "ωB97M(2)": 79.6, "CCSD(T)": 83.6}], "agreement": {"margin": 4.0, "all methods": {"on_each_member's_sign": {"agree": 18, "disagree": 0}, "on_each_pair's_order": {"agree": 135, "disagree": 2, "too_close_to_tell": 16}}, "PBE0-D3(BJ) against ωB97M-V": {"on_each_member's_sign": {"agree": 18, "disagree": 0}, "on_each_pair's_order": {"agree": 137, "disagree": 1, "too_close_to_tell": 15}, "mean_difference": 5.73, "mean_absolute_difference_as_percent_of_the_mean_size": 4.7, "mean_absolute_difference_in_changes_between_members_as_percent_of_their_mean_size": 19.3}, "r²SCAN-D4 against ωB97M-V": {"on_each_member's_sign": {"agree": 18, "disagree": 0}, "on_each_pair's_order": {"agree": 138, "disagree": 0, "too_close_to_tell": 15}, "mean_difference": -1.03, "mean_absolute_difference_as_percent_of_the_mean_size": 2.6, "mean_absolute_difference_in_changes_between_members_as_percent_of_their_mean_size": 16.6}, "ωB97M(2) against ωB97M-V": {"on_each_member's_sign": {"agree": 18, "disagree": 0}, "on_each_pair's_order": {"agree": 143, "disagree": 0, "too_close_to_tell": 10}, "mean_difference": -1.99, "mean_absolute_difference_as_percent_of_the_mean_size": 1.5, "mean_absolute_difference_in_changes_between_members_as_percent_of_their_mean_size": 6.6}, "CCSD(T) against ωB97M-V": {"on_each_member's_sign": {"agree": 18, "disagree": 0}, "on_each_pair's_order": {"agree": 142, "disagree": 0, "too_close_to_tell": 11}, "mean_difference": -3.3, "mean_absolute_difference_as_percent_of_the_mean_size": 2.7, "mean_absolute_difference_in_changes_between_members_as_percent_of_their_mean_size": 7.1}}}, {"quantity": "the saddle point's enthalpy over the separate reactants at 298 K, in kJ/mol", "methods_and_checks": ["Single points, in Gaussian bases, on PBE0-D3(BJ) structures, with shared vibrational and spin–orbit terms. CCSD(T) is in a triple-zeta basis, with MP2's correction to quadruple zeta. A member may never have been made. The check that follows covers only the members that are marked as within it. A check on 9 measured activation energies (of β-hydride elimination from alkyls of B, Al and Ga, and of the decay of SiH4, Si2H6 and GeH4) missed its marks, as only 5 gave a saddle in PBE0. With ωB97M-V added for such saddles, 9 of the same cases give one, and ωB97M-V is off by a mean of 10 kJ/mol (6.3%), and most on Si2H6, whose saddle lies under its products. Its changes between like molecules are 83% off, and too few are clear for a verdict."], "members": [{"member": "SiMe3Et (X = Et)", "ωB97M-V": 377.9, "PBE0-D3(BJ)": 370.1, "r²SCAN-D4": 360.6, "ωB97M(2)": 384.2, "CCSD(T)": 380.8}, {"member": "SiMe3(nPr) (X = nPr, propyl)", "ωB97M-V": 357.4, "PBE0-D3(BJ)": 350.0, "r²SCAN-D4": 340.0, "ωB97M(2)": 363.4, "CCSD(T)": 361.3}, {"member": "SiMe3(iPr) (X = iPr, isopropyl)", "ωB97M-V": 374.9, "PBE0-D3(BJ)": 364.4, "r²SCAN-D4": 355.6, "ωB97M(2)": 381.3, "CCSD(T)": 378.1}, {"member": "SiMe3(nBu) (X = nBu, butyl)", "ωB97M-V": 358.1, "PBE0-D3(BJ)": 350.9, "r²SCAN-D4": 341.1, "ωB97M(2)": 364.3, "CCSD(T)": 362.2}, {"member": "SiMe3(iBu) (X = iBu, isobutyl)", "ωB97M-V": 336.5, "PBE0-D3(BJ)": 328.8, "r²SCAN-D4": 318.3, "ωB97M(2)": 341.5, "CCSD(T)": 340.9}, {"member": "SiMe3(tBu) (X = tBu, tert-butyl)", "ωB97M-V": 378.3, "PBE0-D3(BJ)": 365.4, "r²SCAN-D4": 356.7, "ωB97M(2)": 384.1, "CCSD(T)": 380.7}, {"member": "SiMe3(vinyl) (X = vinyl, vinyl)", "ωB97M-V": 367.6, "PBE0-D3(BJ)": 360.7, "r²SCAN-D4": 347.0, "ωB97M(2)": 372.0, "CCSD(T)": 370.4}, {"member": "SiMe3(NHMe) (X = NHMe, methylamido)", "ωB97M-V": 336.8, "PBE0-D3(BJ)": 328.0, "r²SCAN-D4": 320.6, "ωB97M(2)": 341.4, "CCSD(T)": 340.7}, {"member": "SiMe3(NHEt) (X = NHEt, ethylamido)", "ωB97M-V": 326.3, "PBE0-D3(BJ)": 317.6, "r²SCAN-D4": 310.0, "ωB97M(2)": 330.1, "CCSD(T)": 330.0}, {"member": "SiMe3(NHiPr) (X = NHiPr, isopropylamido)", "ωB97M-V": 313.7, "PBE0-D3(BJ)": 304.9, "r²SCAN-D4": 296.8, "ωB97M(2)": 317.2, "CCSD(T)": 317.4}, {"member": "SiMe3(NMe2) (X = NMe2, dimethylamido)", "ωB97M-V": 338.9, "PBE0-D3(BJ)": 329.7, "r²SCAN-D4": 321.3, "ωB97M(2)": 343.4, "CCSD(T)": 342.5}, {"member": "SiMe3(NEtMe) (X = NEtMe, ethylmethylamido)", "ωB97M-V": 323.1, "PBE0-D3(BJ)": 314.1, "r²SCAN-D4": 303.7, "ωB97M(2)": 326.8, "CCSD(T)": 325.7}, {"member": "SiMe3(NEt2) (X = NEt2, diethylamido)", "ωB97M-V": 333.9, "PBE0-D3(BJ)": 326.8, "r²SCAN-D4": 316.2, "ωB97M(2)": 336.4, "CCSD(T)": 335.1}, {"member": "SiMe3(NiPr2) (X = NiPr2, diisopropylamido)", "ωB97M-V": 322.0, "PBE0-D3(BJ)": 313.8, "r²SCAN-D4": 303.2, "ωB97M(2)": 324.0, "CCSD(T)": 323.5}, {"member": "SiMe3(OMe) (X = OMe, methoxo)", "ωB97M-V": 311.8, "PBE0-D3(BJ)": 300.4, "r²SCAN-D4": 296.1, "ωB97M(2)": 315.6, "CCSD(T)": 319.1}, {"member": "SiMe3(OEt) (X = OEt, ethoxo)", "ωB97M-V": 298.0, "PBE0-D3(BJ)": 286.7, "r²SCAN-D4": 281.8, "ωB97M(2)": 301.4, "CCSD(T)": 304.9}, {"member": "SiMe3(OiPr) (X = OiPr, isopropoxo)", "ωB97M-V": 290.0, "PBE0-D3(BJ)": 279.0, "r²SCAN-D4": 274.3, "ωB97M(2)": 293.2, "CCSD(T)": 296.8}, {"member": "SiMe3(O2CH) (X = O2CH, formato)", "ωB97M-V": 234.9, "PBE0-D3(BJ)": 218.9, "r²SCAN-D4": 211.5, "ωB97M(2)": 235.9, "CCSD(T)": 240.7}], "agreement": {"margin": 4.0, "all methods": {"on_each_member's_sign": {"agree": 18, "disagree": 0}, "on_each_pair's_order": {"agree": 138, "disagree": 0, "too_close_to_tell": 15}}, "PBE0-D3(BJ) against ωB97M-V": {"on_each_member's_sign": {"agree": 18, "disagree": 0}, "on_each_pair's_order": {"agree": 138, "disagree": 0, "too_close_to_tell": 15}, "mean_difference": -9.44, "mean_absolute_difference_as_percent_of_the_mean_size": 2.8, "mean_absolute_difference_in_changes_between_members_as_percent_of_their_mean_size": 6.4}, "r²SCAN-D4 against ωB97M-V": {"on_each_member's_sign": {"agree": 18, "disagree": 0}, "on_each_pair's_order": {"agree": 141, "disagree": 0, "too_close_to_tell": 12}, "mean_difference": -18.1, "mean_absolute_difference_as_percent_of_the_mean_size": 5.4, "mean_absolute_difference_in_changes_between_members_as_percent_of_their_mean_size": 5.9}, "ωB97M(2) against ωB97M-V": {"on_each_member's_sign": {"agree": 18, "disagree": 0}, "on_each_pair's_order": {"agree": 141, "disagree": 0, "too_close_to_tell": 12}, "mean_difference": 4.23, "mean_absolute_difference_as_percent_of_the_mean_size": 1.3, "mean_absolute_difference_in_changes_between_members_as_percent_of_their_mean_size": 4.5}, "CCSD(T) against ωB97M-V": {"on_each_member's_sign": {"agree": 18, "disagree": 0}, "on_each_pair's_order": {"agree": 141, "disagree": 0, "too_close_to_tell": 12}, "mean_difference": 3.93, "mean_absolute_difference_as_percent_of_the_mean_size": 1.2, "mean_absolute_difference_in_changes_between_members_as_percent_of_their_mean_size": 5.0}}}]}